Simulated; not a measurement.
{"formula": "LaHfIr", "space_group": "P4/nmm", "property": "Bader charges", "method": {"name": "r²SCAN, with Bader's analysis of the density", "program": "our DFT code", "known_error": "In our tests on over 100 crystals, our DFT code's and VASP's mean charges of an element differed by 0.01 e in the median, and by about 0.3 e at most, in perchlorates, where our DFT code's match a calculation with all the electrons."}, "notes": ["A Bader charge is not an oxidation state: in a salt it's usually smaller, and in an alloy it also counts how the atoms share the space.", "Our own script averages the atoms' charges, and gives any maximum of the density on a bond between two like atoms of a non-metal or metalloid to those atoms.", "Electrons between the atoms, as in an electride, count as an atom's unless the density has a maximum there.", "The values leave out spin–orbit coupling."], "structure": {"origin_choice": 2, "cell": {"a": 4.656, "c": 6.771}, "sites": [["La", "2c", 0.25, 0.25, 0.3751], ["Hf", "2a", 0.75, 0.25, 0], ["Ir", "2c", 0.25, 0.25, 0.7997]], "relaxed_in": "r²SCAN", "starting_structure": "a calculated one from the Alexandria database"}, "values": {"mean_charges_e": {"La": 1.18, "Hf": 1.45, "Ir": -2.63}, "mean_basin_volumes_Å3": {"La": 25.0, "Hf": 15.2, "Ir": 33.2}}, "ground_state": {"method": "r²SCAN", "program": "our DFT code", "energy_above_hull_meV_per_atom": 0, "magnetic_order": "none"}, "run_times": {"this_property": ["Our DFT code, r²SCAN single point with Bader charges (6 atoms, 640 k-points): 34 s on 4 vCPUs (AMD EPYC)."]}}